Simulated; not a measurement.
{"formula": "NaTlThCl6", "space_group": "P-31c", "property": "electric field gradients and quadrupole couplings", "method": {"name": "r²SCAN+rVV10", "program": "dft", "known_error": "In our tests on 74 crystals, 83 quadrupole couplings of various elements lay typically 10% from the measured ones, and within 25% four times in five, though small ones can be far off."}, "notes": ["The gradients are for atoms at rest. Vzz is the tensor's principal value of largest size. A coupling is the size of eQVzz/h, for the isotope's tabulated quadrupole moment Q (Stone, IAEA, INDC(NDS)-0833, 2021).", "Spin–orbit coupling is left out, which can move the gradients at and beside Tl and Th. In our tests it moved some heavy elements' by next to nothing, and Bi's in Bi₂Se₃ by over half.", "We haven't compared a gradient at Tl and Th with measurement, so the known error doesn't cover it.", "The remaining notes are on the crystal's structure and ground state.", "Without spin–orbit coupling, the gap in r²SCAN+rVV10 of a halide of Tl or Pb is typically about 10% too narrow.", "With spin–orbit coupling a gap in r²SCAN+rVV10 is usually too narrow, so it needn't be nearer the real one than the gap without."], "values": {"sites": {"Na": {"Vzz_1e21_V_per_m2": 0.04, "asymmetry": 0.0, "isotope": "23Na", "quadrupole_coupling_size_MHz": 0.101, "highest_NQR_line_MHz": 0.051}, "Tl": {"Vzz_1e21_V_per_m2": 1.29, "asymmetry": 0.0}, "Th": {"Vzz_1e21_V_per_m2": 2.02, "asymmetry": 0.0, "isotope": "229Th", "quadrupole_coupling_size_MHz": 152, "highest_NQR_line_MHz": 45.6}, "Cl": {"Vzz_1e21_V_per_m2": 2.88, "asymmetry": 0.76, "Vzz_axis": "at 17° to its shortest bond (to Th)", "isotope": "35Cl", "quadrupole_coupling_size_MHz": 5.7, "highest_NQR_line_MHz": 3.11}}}, "structure": {"cell": {"a": 7.153, "c": 13.025}, "sites": [["Na", "2c", "1/3", "2/3", 0.25], ["Tl", "2b", 0, 0, 0], ["Th", "2d", "2/3", "1/3", 0.25], ["Cl", "12i", 0.0088, 0.3746, 0.6322]], "relaxed_in": "r²SCAN+rVV10", "starting_structure": "a calculated one from the Alexandria database"}, "ground_state": {"method": "r²SCAN+rVV10", "program": "dft", "energy_above_hull_meV_per_atom": 58, "magnetic_order": "none"}, "notes_on_the_results": {"notes": ["By Löwdin's projections, Cl's p orbital along the axis of Vzz holds 1.74 electrons, and the two across it 1.85 each on average. These counts move charge from anions to cations, so they compare only between sites with like neighbours, and to about 0.03 electron. In our tests an imbalance of under 0.2 electron followed the gradient poorly."]}, "run_times": {"this_property": ["r²SCAN+rVV10 single point with electric field gradients (18 atoms, 75 k-points): 15 s on 16 vCPUs (Intel Xeon).", "r²SCAN+rVV10 single point (18 atoms, 75 k-points): 11 s on 16 vCPUs (Intel Xeon).", "Together these used 6.9 vCPU-minutes."]}}